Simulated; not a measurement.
{"formula": "Y5AuGa2", "space_group": "I4/mcm", "property": "plasma frequency and Fermi velocity", "method": {"name": "r²SCAN", "program": "The DFT code and BoltzTraP2 26.3.1", "known_error": "In our tests on 28 metals, its plasma frequencies missed the measured ones by 13% in the median and were mostly too high, most of all in the magnets Fe and FeSn, at 1.7 and 2.6 times the measured."}, "notes": ["BoltzTraP2 interpolated the bands from 330 irreducible k-points. The sums over the Fermi surface are at 300 K, without spin–orbit coupling. The plasma frequency is Drude's, unscreened. All electrons are taken to have one mean free path λ, which isn't calculated. Correlations that make electrons heavier are left out."], "structure": {"cell": {"a": 7.503, "c": 14.653}, "sites": [["Y", "4c", 0, 0, 0], ["Y", "16l", 0.1723, 0.6723, 0.1464], ["Au", "4a", 0, 0, 0.25], ["Ga", "8h", 0.3795, 0.8795, 0]], "relaxed_in": "r²SCAN", "starting_structure": "a calculated one from the Alexandria database"}, "values": {"plasma_frequency_eV": 1.78, "rms_fermi_velocity_1e5_m_per_s": 2.12, "resistivity_times_mean_free_path_1e-16_ohm_m2": 35.7, "lowest_plasma_frequency_eV": 1.51, "highest_plasma_frequency_eV": 1.9, "resistivity_times_mean_free_path_along_best_axis_1e-16_ohm_m2": 32.6, "resistivity_times_mean_free_path_along_worst_axis_1e-16_ohm_m2": 44.1}, "ground_state": {"method": "r²SCAN", "program": "dft", "energy_above_hull_meV_per_atom": 36, "magnetic_order": "none"}, "notes_on_the_results": {"notes": ["The plasma frequency is 1.90 eV in the ab plane and 1.51 along c, with a root mean square of 1.78. On their own k-mesh, these sums have 0.70 states per eV and atom at the Fermi level.", "The resistivity times λ is 32.6 × 10⁻¹⁶ Ω m² in the ab plane and 44.1 along c, with a harmonic mean of 35.7."]}, "run_times": {"this_property": ["r²SCAN single point with band energies, 7 runs (16 atoms, 147 k-points): from 10 s (bands at 27 k-points) to 56 s (bands at 320 k-points) on 16 vCPUs (AMD EPYC), summing to 4.1 min.", "BoltzTraP2, band interpolation and Boltzmann transport, 4 runs (16 atoms): from 3 s (10 bands, 27 irreducible k-points) to 5 s (11 bands, 330 irreducible k-points) on 4 vCPUs (AMD EPYC), summing to 16 s.", "Together these used 67 vCPU-minutes."]}}